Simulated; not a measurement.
{"formula": "LiAgNpBr6", "space_group": "P-31c", "property": "Mössbauer parameters", "of": {"nucleus": "237Np"}, "method": {"name": "r²SCAN", "program": "dft", "known_error": "In our tests its isomer shifts missed 6 measured ones by 6 mm/s on average, of a range of 92."}, "notes": ["The parameters are for atoms at rest. They are calculated with harder PAW data than usual. Velocities are for the γ ray of 59.54 keV. They are calculated without the U, on the structure and in the magnetic order that r²SCAN+U gave. The coupling is eQVzz, for the ground level's tabulated quadrupole moment Q of +3886 mb (Stone, IAEA, INDC(NDS)-0833, 2021).", "The isomer shift is against NpAl₂, from the density at the nucleus by a straight line that is fitted to the measured shifts of 6 sites. So few sites, of which only one is in a metal, make the known error itself unsure. The one of Np(VI) was missed by 16 mm/s when it was left out of the fit. We haven't compared this nucleus's calculated couplings with measured ones.", "Spin–orbit coupling is left out, which can move the gradients at and beside Np. In our tests it moved some heavy elements' by next to nothing, and Bi's in Bi₂Se₃ by over half.", "The gradients are those of the magnetic state, whose order, uneven filling of the orbitals or slight distortion can give a site a gradient or an asymmetry that the structure's symmetry forbids.", "The remaining notes are on the crystal's structure and ground state.", "The ground state's moments on neptunium are the spins alone, without the orbital moments that spin–orbit coupling brings. The real moments on neptunium, and their order, may be quite different, or they may vanish.", "r²SCAN+U can choose the wrong magnetic order, or give one to a crystal that really has none."], "caution": "The crystal's structure or ground state is in some doubt; see the notes after the results.", "structure": {"cell": {"a": 6.928, "c": 12.805}, "sites": [["Li", "2c", "1/3", "2/3", 0.25], ["Ag", "2b", 0, 0, 0], ["Np", "2d", "2/3", "1/3", 0.25], ["Br", "12i", 0.0022, 0.3454, 0.1268]], "relaxed_in": "r²SCAN+U (U = 1 eV on Np)", "starting_structure": "a calculated one from the Alexandria database"}, "values": {"sites": {"Np": {"isomer_shift_mm_per_s": -1, "quadrupole_coupling_mm_per_s": null}}}, "ground_state": {"method": "r²SCAN+U", "program": "dft", "energy_above_hull_meV_per_atom": 7, "magnetic_order": "ferromagnetic", "kind_of_order_is_decided_in_this_method": false}, "notes_on_the_results": {"notes": ["At Np the calculation gives a quadrupole coupling eQVzz of +3.28 mm/s, from Vzz = +1.68 along c and η = 0, with Vzz in 10²¹ V/m².", "No quadrupole coupling is given as a value, since the f shell may be partly filled, and this calculation can't be relied on for which of its orbitals are filled.", "No hyperfine field is given, since at Np it usually comes mostly from the 5f electrons' orbital moment, which needs spin–orbit coupling.", "The remaining notes are on the crystal's structure and ground state.", "The magnetic order is undecided, since the lowest states are too close to rank with confidence.", "The gap depends on the order: in r²SCAN+U and on the same k-points, another state, with opposed spins and no net moment, has a gap that is 0.07 eV wider.", "The electrons with a U may settle in several states, and this is the lowest that a search found in this cell."]}, "run_times": {"this_property": ["r²SCAN single point (18 atoms, 32 k-points, spin-polarised): 69 s on 4 vCPUs (Intel Xeon).", "r²SCAN single point (18 atoms, 75 k-points, spin-polarised): 28 s on 16 vCPUs (Intel Xeon).", "r²SCAN single point with electric field gradients (18 atoms, 75 k-points, spin-polarised, 800 eV cutoff): 57 s on 16 vCPUs (Intel Xeon).", "Together these used 27 vCPU-minutes."]}}